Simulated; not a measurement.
{"formula": "GdYPt4Sn2", "space_group": "P-6m2", "property": "relaxed structure and formation energy", "method": {"name": "r²SCAN", "program": "our DFT code", "known_error": "On alloys and other crystals with few anions or none in our tests, it missed measured formation enthalpies by 0.05 eV per atom and volumes by 1.5% on average. Its competing phases and elements may have used any of our builds. Put on one zero, their energies agreed within 0.13 meV per atom in nine of ten, but about one magnetic run in fifty ended in another state."}, "notes": ["A learned potential took the relaxation's first steps, and DFT finished it. No distortion of lower symmetry was looked for, except any that an order of spins or orbitals brings, so the crystal may be unstable against one.", "The values with spin–orbit coupling rest on a further run, with no atom moved and the spins started along c. All the others leave it out. In our tests on six compounds, our DFT code and VASP differed by 0.01 eV per atom on average in the coupling's effect on the formation energy.", "The hull is built from a list of measured and predicted phases of these elements, in the same method. Most of those were relaxed by a learned potential and then loosely by DFT, which in a few left the potential's cell as it was.", "In our tests the cohesive energies of 22 transition metals missed by 0.4 eV per atom on average, and a compound carries its elements' errors in proportion.", "The states at the Fermi level are averaged over about 0.1 eV.", "A label such as Pt1 counts that element's sites, in the structure's order.", "Our list of phases has no other structure of this formula, so none was compared.", "r²SCAN puts grey tin, the reference for Sn, about 0.1 eV per atom too far below white tin, the metal (against the real difference in Mehl et al., arXiv:2010.07168). So a metal's formation energy can be about 0.1 eV too high for each Sn atom, as our fit to measured intermetallics also finds, with a wide scatter. That changes its energy above the hull only where elemental Sn is a competing phase.", "r²SCAN can choose the wrong magnetic order in a metal."], "caution": "Some of these results are doubtful; see the notes after them.", "values": {"formation_energy_eV_per_atom": -1.056, "energy_above_hull_meV_per_atom": 1, "cohesive_energy_eV_per_atom": 5.73, "band_gap_eV": 0.0, "states_at_fermi_level_per_eV_per_atom": 0.43, "unenhanced_sommerfeld_coefficient_mJ_per_K2_per_mol_of_atoms": 1.02, "density_g_per_cm3": 12.91, "volume_Å3_per_atom": 20.32, "magnetic_order": "antiferromagnetic", "kind_of_order_is_decided_in_this_method": false, "net_moment_μB_per_formula_unit": 0.0, "formation_energy_with_spin_orbit_eV_per_atom": -1.025, "band_gap_with_spin_orbit_eV": 0.0, "states_at_fermi_level_with_spin_orbit_per_eV_per_atom": 0.44, "dimensions_of_bonding": 3, "is_polar": false, "nearest_neighbours_Å": {"Pt–Sn": 2.74, "Y–Pt": 3.0, "Gd–Pt": 3.01}, "neighbours": {"Gd": "8 Pt (6 at 3.01 and 2 at 3.09 Å) and 6 Sn at 3.48 Å", "Y": "8 Pt (6 at 3.00 and 2 at 3.07 Å) and 6 Sn at 3.46 Å", "Pt1": "3 Sn at 2.74 Å, 4 Pt (1 at 2.93 and 3 at 3.07 Å), 3 Y at 3.00 Å and 1 Gd at 3.09 Å", "Pt2": "3 Sn at 2.74 Å, 4 Pt (1 at 2.97 and 3 at 3.07 Å), 3 Gd at 3.01 Å and 1 Y at 3.07 Å", "Sn": "6 Pt at 2.74 Å, 3 Y at 3.46 Å and 3 Gd at 3.48 Å"}, "lowest_mixture_of_other_formulas": [{"formula": "GdPt2Sn", "space_group": "P6_3/mmc", "share_of_atoms": 0.5, "formation_energy_eV_per_atom": -1.031, "structure_is_from": "the Materials Project"}, {"formula": "YPt2Sn", "space_group": "P6_3/mmc", "share_of_atoms": 0.5, "formation_energy_eV_per_atom": -1.083, "structure_is_from": "the Materials Project"}], "energy_above_that_mixture_meV_per_atom": 1}, "structure": {"cell": {"a": 4.536, "c": 9.121}, "sites": [["Gd", "1a", 0, 0, 0], ["Y", "1d", "1/3", "2/3", 0.5], ["Pt", "2g", 0, 0, 0.3393], ["Pt", "2h", "1/3", "2/3", 0.163], ["Sn", "2i", "2/3", "1/3", 0.2516]], "relaxed_in": "r²SCAN", "before_relaxation": {"source": "a calculated one from the Open Quantum Materials Database", "space_group": "P-6m2", "cell": {"a": 4.575, "c": 9.102}, "sites": [["Gd", "1a", 0, 0, 0], ["Y", "1d", "1/3", "2/3", 0.5], ["Pt", "2g", 0, 0, 0.3397], ["Pt", "2h", "1/3", "2/3", 0.1612], ["Sn", "2i", "2/3", "1/3", 0.2515]]}}, "notes_on_the_results": {"notes": ["The formation energy is relative to ferromagnetic hcp Gd, hcp Y (ferromagnetic in r²SCAN, unlike the real metal; the moments lower that metal by about 40 meV per Y atom), fcc Pt and grey Sn.", "The magnetic order is undecided, since the lowest states are too close to rank with confidence."]}, "run_times": {"relaxation_and_ground_state": ["The learned potential PET-OMat, first guess at the structure, which DFT may not use (8 atoms): 14 s on 4 vCPUs (AMD EPYC).", "Our DFT code, r²SCAN single point, 7 runs (8 atoms, spin-polarised): from 14 s (75 k-points) to 60 s (726 k-points) on 4 vCPUs (Intel Xeon), summing to 4.2 min.", "Our DFT code, r²SCAN single point, 4 runs (16 atoms, spin-polarised): from 22 s (243 k-points, light settings) to 2.0 min (432 k-points) on 16 vCPUs (Intel Xeon), summing to 4.2 min.", "Our DFT code, r²SCAN relaxation, 3 runs (spin-polarised): from 13 s (8 atoms, 256 k-points, 4 steps) to 2.0 min (16 atoms, 432 k-points, 4 steps) on 16 vCPUs (Intel Xeon), summing to 3.1 min.", "Our DFT code, r²SCAN single point with band energies (16 atoms, 432 k-points, bands at 142 k-points, spin-polarised): 4.5 min on 16 vCPUs (Intel Xeon).", "Our DFT code, r²SCAN single point with density of states (16 atoms, 80 k-points, 640-point k-mesh for the density of states, spin-polarised): 46 s on 16 vCPUs (Intel Xeon).", "Our DFT code, r²SCAN+SOC single point with density of states (16 atoms, 80 k-points, 640-point k-mesh for the density of states): 2.5 min on 16 vCPUs (Intel Xeon).", "Together these used 4.3 vCPU-hours."]}}